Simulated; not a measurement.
{"formula": "Al6Am4PoO12", "space_group": "I-43m", "property": "electric field gradients and quadrupole couplings", "method": {"name": "r²SCAN", "program": "dft", "known_error": "In our tests on 74 crystals, none a known magnet or with a U, 83 quadrupole couplings lay typically 10% from the measured ones, but small ones can be far off, and in four salts with nearly degenerate d orbitals Fe's Mössbauer splittings were mostly 1.6 to 3 times too large."}, "notes": ["The gradients are for atoms at rest. Vzz is the tensor's principal value of largest size. A coupling is the size of eQVzz/h, for the isotope's tabulated quadrupole moment Q (Stone, IAEA, INDC(NDS)-0833, 2021).", "Spin–orbit coupling is left out, which can move the gradients at and beside Am and Po. In our tests it moved some heavy elements' by next to nothing, and Bi's in Bi₂Se₃ by over half.", "The gradients are those of the magnetic state, whose order, uneven filling of the orbitals or slight distortion can give a site a gradient or an asymmetry that the structure's symmetry forbids. Where it makes a site's atoms differ, the largest is given. An NQR line leaves out the hyperfine field of that order, which would split it.", "The remaining notes are on the crystal's structure and ground state.", "Nearly all the compounds of Am and Po from which the hull is built are copies of like elements' compounds, so a missing competing phase is likelier than usual.", "A partly filled 5f shell has several states in r²SCAN, and a calculation can end in one that is up to 0.1 eV per atom above the lowest, with another gap and another ranking of the magnetic orders. In our tests, r²SCAN's volumes for metals with moments on americium ran from 4 to 15% too large. In our tests against measurement, r²SCAN bound trivalent americium too weakly, by about 0.8 eV for each Am atom, and tetravalent by 0.4. So it can make americium divalent where it really isn't.", "The ground state's moments on americium are the spins alone, without the orbital moments that spin–orbit coupling brings. In trivalent americium, the usual kind, the orbital moment cancels the spin, so americium may really have no moment.", "DFT can miss strong correlation in the 5f bands of americium, so the real states at the Fermi level may be quite different.", "Without a U, r²SCAN can turn an insulating oxide or halide with moments into a metal.", "r²SCAN can give a metal moments that are too large, or that the real one lacks, and can choose the wrong order."], "caution": "Some of these results are doubtful; see the notes after them.", "values": {"sites": {"Al": {"Vzz_1e21_V_per_m2": 1.0, "asymmetry": 0.0, "Vzz_axis": "along ⟨100⟩", "isotope": "27Al", "quadrupole_coupling_size_MHz": 3.54, "highest_NQR_line_MHz": 1.06}, "Am": {"Vzz_1e21_V_per_m2": null}, "Po": {"Vzz_1e21_V_per_m2": 0.0}, "O": {"Vzz_1e21_V_per_m2": 2.37, "asymmetry": 0.28, "isotope": "17O", "quadrupole_coupling_size_MHz": 1.47, "highest_NQR_line_MHz": 0.433}}}, "structure": {"cell": {"a": 9.386}, "sites": [["Al", "12d", 0.25, 0.5, 0], ["Am", "8c", 0.2027, 0.2027, 0.2027], ["Po", "2a", 0, 0, 0], ["O", "24g", 0.1528, 0.1528, 0.456]], "relaxed_in": "r²SCAN", "starting_structure": "a guess, made by putting other elements into another crystal's structure, with its cell estimated from like compounds, by learned potentials and a fit to DFT's volumes"}, "ground_state": {"method": "r²SCAN", "program": "dft", "energy_above_hull_meV_per_atom": 0, "magnetic_order": "ferromagnetic", "kind_of_order_is_decided_in_this_method": false}, "notes_on_the_results": {"notes": ["In 10²¹ V/m², Vzz comes out as +30.2 (asymmetry 0.00) at Am. That isn't given as a value, since the f shell may be partly filled, and this calculation can't be relied on for which of its orbitals are filled.", "Among the atoms of Al, Vzz lies along 3 different directions.", "By Löwdin's projections, Al's p orbital along the axis of Vzz holds 0.37 electrons, and the two across it 0.42 each on average. These counts move charge from anions to cations, so they compare only between sites with like neighbours, and to about 0.03 electron. In our tests an imbalance of under 0.2 electron followed the gradient poorly.", "At O, a coarser mesh of k-points may change the gradient by up to a quarter, or by 0.04 × 10²¹ V/m² where it is small.", "The remaining notes are on the crystal's structure and ground state.", "The magnetic order is undecided, since the lowest states are too close to rank with confidence.", "The gap depends on the order: in r²SCAN and on the same k-points, another state, with opposed spins and no net moment, has a gap of 0.28 eV.", "Spin–orbit coupling takes the ground state's density of states at the Fermi level from 0.03 to 0.39 per eV per atom."]}, "run_times": {"this_property": ["r²SCAN single point with electric field gradients, 2 runs (23 atoms, spin-polarised): 82 s (6×6×6 k-mesh) and 98 s (8×8×8 k-mesh) on 16 vCPUs (Intel Xeon).", "r²SCAN single point (23 atoms, 6×6×6 k-mesh, spin-polarised): 65 s on 16 vCPUs (Intel Xeon).", "Together these used 65 vCPU-minutes."]}}